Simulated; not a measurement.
{"formula": "Ti3NbB4", "space_group": "Amm2", "property": "optical response and colour of a metal", "method": {"name": "r²SCAN", "program": "dft", "known_error": "In our tests on 21 metals, its reflectance near 633 nm missed the measured one by 4 percentage points in the median, but by 19 to 28 in copper, TiN and AuAl₂, and in an earlier test by 38 in VN."}, "notes": ["The spectrum is that of independent particles, without local fields or spin–orbit coupling. The free electrons' damping isn't calculated, but taken as 0.1 eV. The transitions between bands are smeared by 0.1 eV, and their lifetimes, which would smooth peaks and dips, are left out.", "A reflectance is a flat surface's at normal incidence, and the colour is that of its mirror reflection in daylight. They and ε are means over polarisations. The film is free-standing and has that mean ε, and the sunlight is AM1.5G. The sphere is far smaller than the wavelength, and a value for a range is a mean over photon energy. The dip is the lowest clear local minimum from 390 to 750 nm, and its place is only rough.", "The lowest plasmon is taken as the first energy at which ε₁ rises through zero with an ε₂ under 2, or under 5 if that zero is sharp. The strongest peak of energy loss can lie far higher. Over 8 eV ε₁ often grazes zero, so the plasmon can be many eV wide, and another zero could have counted. Its energy hasn't been tested against measurement."], "structure": {"cell": {"a": 6.14, "b": 3.284, "c": 8.563}, "sites": [["Ti", "2a", 0, 0, 0], ["Ti", "4c", 0.247, 0, 0.2895], ["Nb", "2b", 0.5, 0, 1.0002], ["B", "2a", 0, 0, 0.7014], ["B", "2b", 0.5, 0, 0.7052], ["B", "4c", 0.2479, 0, 0.5873]], "relaxed_in": "r²SCAN", "starting_structure": "a calculated one, made by putting other elements into a structure from the Materials Project or the Crystallography Open Database and relaxing it with the learned potential PET-OMat"}, "values": {"unscreened_plasma_energy_of_free_electrons_eV": 4.47, "least_unscreened_plasma_energy_over_polarisations_eV": 3.45, "polarisation_of_plasmon_and_onset": "along a", "lowest_plasmon_eV": 21.25, "interband_onset_eV": null, "reflectance_percent": {"450 nm": 44, "550 nm": 46, "633 nm": 50, "650 nm": 51}, "permittivity_at_633_nm": {"ε1": 5.4, "ε2": 19}, "dip_in_reflectance": {"wavelength_nm": 480, "reflectance_percent": 43}, "interband_ε2": {"0.5 eV": 17, "0.75 eV": 15, "1 eV": 17, "1.25 eV": 16, "1.5 eV": 18, "2 eV": 19, "3 eV": 17, "5 eV": 9.9}, "colour_CIELAB": {"L*": 74, "a*": 3, "b*": 2, "C*": 4}, "sunlight_absorbed_by_an_opaque_piece_percent": 48, "daylight_through_a_10_nm_film_percent": 27, "width_of_hyperbolic_range_eV": 0.03, "absorption_of_a_small_sphere_in_water_um2_per_um3": {"400 to 700 nm": 12, "700 to 1350 nm": 5.2}, "mean_interband_ε2_from_800_to_2500_nm": 16}, "ground_state": {"method": "r²SCAN", "program": "dft", "energy_above_hull_meV_per_atom": 1, "magnetic_order": "none"}, "notes_on_the_results": {"notes": ["The free electrons' plasma energy is 4.47 eV (5.9 along a, 3.5 along b and 3.6 along c). The plasmon is given for light polarised along a, where the crystal conducts best. That polarisation's ε₁ first rises through zero at 1.97 eV, but with an ε₂ of 12 that is too damped to count as a plasmon. The lowest zero that is sharp, or has little loss, is the plasmon at 21.25 eV.", "Up to 8 eV, the mean ε₂ of the transitions between bands has a local peak of 22 at 1.7 eV. For light polarised along a, the ε₂ of the transitions between bands is already over 1 at 0.3 eV, the lowest energy that is looked at, so no onset is given. A clear window, in which it stays under 1 just above the plasmon, is looked for only where the plasmon lies under 5 eV.", "At 633 nm, by axis, ε is −0.18 + 12i along a, 11 + 23i along b and 5.4 + 22i along c. Depending on the polarisation, it reflects 46% along a, 51% along b and 52% along c, a contrast of 6 points.", "The absorption of a small sphere of it in water has no strong, clear peak between 0.5 and 5 eV, but rises to 52 μm² per μm³ by 5 eV. The sphere's plasmon needs ε₁ near −3.5 and a small ε₂.", "From 4.07 eV to 6.63 eV, ε₁ is negative for one polarisation and positive for another, and that is the widest of several such stretches. But to count as hyperbolic it has to be larger in size than ε₂ in both, and no such range is 0.05 eV wide. Within that stretch it comes nearest at 4.28 eV, where ε is 1.7 + 12i along a, −3.2 + 16i along b and 2.4 + 12i along c."]}, "run_times": {"this_property": ["r²SCAN single point with independent-particle optics (8 atoms, 750 k-points, 82 bands, k·p interpolation between the k-points): 84 s on 4 vCPUs (AMD EPYC)."]}}